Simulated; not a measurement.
{"formula": "KNbMoO6", "space_group": "P3", "property": "refractive index and optical absorption", "method": {"name": "r²SCAN by independent particles, moved to HSE06's gap, without excitons, local fields, phonons or spin–orbit coupling", "program": "dft", "known_error": "In our tests on 54 crystals with direct gaps over 1.2 eV, it missed the refractive index measured below the gap by 3% on average, while Abbe numbers were about a quarter too high, and absorption near the edge was often only half the measured."}, "notes": ["The onsets share the error of HSE06's gap. In our tests on 35 oxides of early transition metals to which it gave over 4 eV, HSE06's gap was always wider than the measured one, mostly an edge of absorption, by 1.0 eV on average.", "The remaining notes are on the crystal's structure and ground state.", "In a wide-gap oxide of Ti, V, Nb, Ta, Mo or W, the gap in r²SCAN is typically 0 to 15% below the measured edge of absorption, by our tests."], "structure": {"cell": {"a": 5.273, "c": 5.829}, "sites": [["K", "1a", 0, 0, 0], ["Nb", "1b", "1/3", "2/3", 0.4422], ["Mo", "1c", "2/3", "1/3", 0.5413], ["O", "3d", 0.3959, 0.0041, 0.6834], ["O", "3d", 0.4012, 0.3855, 0.3065]], "relaxed_in": "r²SCAN", "starting_structure": "a calculated one from the Alexandria database"}, "values": {"refractive_index_at_long_wavelengths": 2.0, "electronic_permittivity": 4.0, "refractive_index_at_589_nm": 2.06, "refractive_index_at_589_nm_by_polarisation": {"across c": 2.16, "along c": 1.85}, "birefringence_at_long_wavelengths": 0.272, "birefringence_at_589_nm": 0.307, "abbe_number": 23, "onset_of_direct_absorption_at_1_per_μm_eV": 4.75, "onset_above_band_gap_eV": 0.03, "onset_of_direct_absorption_at_10_per_μm_eV": 4.8, "direct_absorption_at_589_nm_per_μm": 0, "efficiency_of_an_ideal_solar_cell_0.5_μm_thick_by_direct_absorption_percent": 0.0}, "ground_state": {"method": "r²SCAN", "program": "dft", "energy_above_hull_meV_per_atom": 48, "magnetic_order": "none"}, "notes_on_the_results": {"notes": ["Every transition is moved up by 1.06 eV, which makes the least direct gap 4.75 eV, as in HSE06. The band gap in HSE06 is 4.71 eV, and without phonons nothing is absorbed between the two.", "The transition across r²SCAN's least direct gap, at M, is weak: its Kane energy 2|p|²/m is 0.22 eV, as a mean over polarisations (0.31 across c and 0.02 along c). The first transition at that point whose mean Kane energy is 1 eV or more lies 0.47 eV higher. But absorption is strong just above that gap, so the transition across the least direct gap doesn't describe the edge.", "The polarisations' onsets lie close together: their spread, from where one reaches 1 per μm to where all do, is 0.05 eV.", "Up to 12 eV, the mean ε₂, smoothed by 0.1 eV, has 6 peaks, of which the lowest in energy and the most prominent are 6.6 at 5.4 eV, 4.9 at 7.0 eV, 5.2 at 9.1 eV and 5.3 at 10.4 eV."]}, "run_times": {"this_property": ["HSE06 single point with band energies (9 atoms, 4×4×4 k-mesh, bands at 3 k-points): 20 s on 16 vCPUs (Intel Xeon).", "r²SCAN single point with independent-particle optics (9 atoms, 135 k-points, 76 bands, k·p interpolation between the k-points): 55 s on 4 vCPUs (Intel Xeon).", "r²SCAN single point with independent-particle optics (9 atoms, 135 k-points, 1 k-point for the optics, 27 empty bands): 23 s on 4 vCPUs (Intel Xeon).", "Together these used 11 vCPU-minutes."]}}